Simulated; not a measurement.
{"formula": "C2H6CdCl2N10", "space_group": "P2_1/c", "property": "relaxed structure and formation energy", "method": {"name": "r²SCAN+rVV10", "program": "dft", "known_error": "On molecular and organic crystals with hydrogen in our tests, none with a Hubbard U, it put 14 formation energies 0.1 eV per atom below their measured enthalpies, and made volumes 5% too small, on average. Its competing phases and elements may have used any of our builds. Put on one zero, their energies agreed within 0.13 meV per atom in nine of ten, but about one magnetic run in fifty ended in another state."}, "notes": ["The hull is built from a list of measured and predicted phases of these elements, in the same method. Most of those were relaxed by a learned potential and then loosely by DFT, which in a few left the potential's cell as it was.", "The formation energy leaves out zero-point energy, which matters with so much hydrogen, and in our tests those of compounds rich in N–H bonds lay 0.06 to 0.19 eV per atom below their measured enthalpies.", "An organic compound can lie far above the hull and still keep, since its bonds change only over high barriers.", "The groups are judged by their atoms' distances, and leave out bonds to metals.", "A label such as N1 counts that element's sites, in the structure's order.", "The formation energy is relative to hcp Cd, graphite, N₂ molecules, H₂ molecules and Cl₂ molecules.", "Our list of phases has no other structure of this formula, so none was compared.", "The gap in r²SCAN+rVV10 is typically 20 to 30% too narrow, by our tests."], "structure": {"cell": {"a": 3.677, "b": 16.518, "c": 8.301, "beta": 109.66}, "sites": [["Cd", "2a", 0, 0, 0], ["C", "4e", 0.3795, 0.1544, 0.2846], ["N", "4e", 0.0522, 0.6924, 0.4497], ["N", "4e", 0.0858, 0.2421, 0.6301], ["N", "4e", 0.1182, 0.1266, 0.1396], ["N", "4e", 0.3577, 0.236, 0.2779], ["N", "4e", 0.3954, 0.6101, 0.0866], ["H", "4e", 0.1902, 0.6378, -0.0118], ["H", "4e", 0.3564, 0.5514, 0.1126], ["H", "4e", 0.5283, 0.2218, 0.8617], ["Cl", "4e", 0.3407, 0.0552, 0.7906]], "relaxed_in": "r²SCAN+rVV10", "before_relaxation": {"source": "a measured one from the Crystallography Open Database", "space_group": "P2_1/c", "cell": {"a": 3.753, "b": 16.473, "c": 8.584, "beta": 111.12}, "sites": [["Cd", "2a", 0, 0, 0], ["C", "4e", 0.378, 0.1535, 0.2845], ["N", "4e", 0.052, 0.6926, 0.4446], ["N", "4e", 0.078, 0.2424, 0.6376], ["N", "4e", 0.1265, 0.1261, 0.1413], ["N", "4e", 0.3507, 0.2343, 0.2825], ["N", "4e", 0.3921, 0.6088, 0.0908], ["H", "4e", 0.261, 0.629, 0.001], ["H", "4e", 0.442, 0.559, 0.106], ["H", "4e", 0.485, 0.2336, 0.8607], ["Cl", "4e", 0.3371, 0.055, 0.8002]]}}, "values": {"formation_energy_eV_per_atom": -0.206, "energy_above_hull_meV_per_atom": 198, "cohesive_energy_eV_per_atom": 4.08, "band_gap_eV": 4.25, "gap_is_direct": false, "least_direct_gap_eV": 4.34, "density_g_per_cm3": 2.47, "volume_Å3_per_atom": 11.31, "magnetic_order": "none", "covalent_groups_of_non_metals_per_formula_unit": {"CH3N5": 2}, "dimensions_of_bonding": 1, "is_polar": false, "nearest_neighbours_Å": {"N–H": 1.01, "N–N": 1.28, "C–N": 1.33, "H–Cl": 2.31, "Cd–N": 2.36}, "neighbours": {"Cd": "2 N at 2.36 Å (180° apart) and 4 Cl (2 at 2.62 and 2 at 2.63 Å) [CdN₂Cl₄ octahedron]", "C": "3 N (1 at 1.33, 1 at 1.34 and 1 at 1.35 Å)", "N1 and N2": "2 N at 1.28 to 1.35 Å (107 to 112° apart)", "N3": "1 C at 1.34 Å, 1 N at 1.35 Å (C–N–N 106°) and 1 Cd at 2.36 Å", "N4": "1 H at 1.03 Å, 1 N at 1.35 Å and 1 C at 1.35 Å (N–N–C 109°)", "N5": "2 H at 1.01 and 1.02 Å (119° apart) and 1 C at 1.33 Å", "H1": "1 N at 1.02 Å, facing 1 N at 2.07 Å (N–H···N 150°)", "H2": "1 N at 1.01 Å, facing 1 Cl at 2.31 Å (N–H···Cl 154°)", "H3": "1 N at 1.03 Å, facing 1 N at 1.85 Å (N–H···N 153°)", "Cl": "1 H at 2.31 Å (bonded to another atom) and 2 Cd at 2.62 and 2.63 Å (Cd–Cl–Cd 89°)"}, "shortest_distances_of_other_pairs_Å": {"Cd–Cd": 3.68}, "lowest_mixture_of_other_formulas": [{"formula": "Cd(NH3)2Cl2", "space_group": "C2/m", "share_of_atoms": 0.524, "formation_energy_eV_per_atom": -0.738, "structure_is_from": "the Materials Project"}, {"formula": "N2", "space_group": "P4_2/mnm", "share_of_atoms": 0.381, "formation_energy_eV_per_atom": -0.047, "structure_is_from": "the Materials Project"}, {"formula": "C", "share_of_atoms": 0.095}], "energy_above_that_mixture_meV_per_atom": 198}, "measured": ["Measured at an unlisted temperature: a = 3.753 Å, b = 16.473 Å, c = 8.584 Å and β = 111.12° (Yao et al., Crystal Growth & Design, 2009; COD 4509136). The relaxed volume is 4.1% smaller. In the measured cell, the relaxed fractional coordinates put every atom but H within 0.09 Å of its measured place, and every H within 0.37 Å. A measured place of H is often rough, above all where it was found with X-rays, which hardly see H and put it too near the atom that it is bonded to.", "Measured: volume 11.79 Å³/atom (296 K, diffraction)."], "notes_on_the_results": {"notes": ["DFT reaches this structure both by itself and after a learned potential has taken the relaxation's first steps. No distortion of lower symmetry was looked for, except any that an order of spins or orbitals brings, so the crystal may be unstable against one.", "Through its 2 N and 4 Cl, Cd shares edges with 2 Cd, and corners with 2 C. Through its 3 N, C shares a corner with 1 Cd.", "The strongest bonds, judged by their lengths, form chains, and the shortest contact between those is N–H at 1.85 Å. Between atoms other than H it is N–N at 2.81 Å.", "The relaxed crystal is itself among the listed phases, and the Materials Project or the COD lists a sample in its space group.", "No moments survive from a start with parallel spins.", "The band gap is indirect, from the zone-boundary point k = (0.5, 0, 0) to Γ. The least direct gap lies at Γ. Here k is in the reciprocal axes of the conventional cell."]}, "run_times": {"relaxation_and_ground_state": ["The learned potential PET-MAD, first guess at the structure, which DFT may not use (42 atoms): 14 s on 4 vCPUs (Intel Xeon).", "r²SCAN+rVV10 single point, 2 runs (42 atoms, 20 k-points, spin-polarised): 12 to 13 s each on 16 vCPUs (AMD EPYC).", "r²SCAN+rVV10 relaxation, 4 runs (42 atoms): from 18 s (16 k-points, 9 steps) to 30 s (20 k-points, 14 steps) on 16 vCPUs (AMD EPYC), summing to 86 s.", "r²SCAN+rVV10 single point with band energies, 3 runs (42 atoms, 20 k-points): from 11 s (bands at 17 k-points) to 22 s (bands at 60 k-points) on 16 vCPUs (AMD EPYC), summing to 52 s.", "Together these used 44 vCPU-minutes."]}}